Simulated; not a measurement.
{"formula": "Cu(PF6)F", "space_group": "Imma", "property": "phonon spectrum", "method": {"name": "harmonic phonons by finite displacements in r²SCAN", "program": "The DFT code for the forces and phonopy 4.13 for the interpolation, with our own scripts for the force constants and sums", "known_error": "In our tests of r²SCAN on magnetic insulators, mostly with a U, the highest optical frequency at Γ, without any longitudinal shift, was typically 1% from the measured one and at worst 35% (17 crystals), and the entropy, which lacks the spins' part, up to 22% too low (4)."}, "notes": ["The force constants are from frozen waves at 5 distinct wavevectors, on a superlattice that is at least 13 Å across.", "The LO–TO splitting is from Born charges and ε∞ found by perturbation theory with PBEsol+U, on the crystal as relaxed in PBEsol+U, with a U of 7 eV on Cu, so the longitudinal modes and the highest frequency are less sure than the rest.", "The optical frequencies at Γ are without the shift of the longitudinal modes.", "The sums over the modes are given whether or not the crystal survives to each temperature, and leave out anharmonicity, thermal expansion and the spins' part.", "An instability between the calculated wavevectors could be missed, as could a weak one to a uniform strain.", "The Debye temperature is that of a Debye spectrum with the same mean frequency, and can lie far from the usual one, which rests on the sound waves.", "The dispersion's lines are in the reciprocal axes of the conventional cell, and run from Γ up to the wave that doubles the primitive cell. A point with * is interpolated, which is least sure for the lowest branches, and can make a real mode imaginary. At ζ = 0 the longitudinal modes have their shift for that direction.", "Wavevectors q are in the reciprocal axes of the conventional cell. After ≡ comes the shortest equivalent one.", "The remaining notes are on the crystal's structure and ground state.", "r²SCAN can choose the wrong magnetic order, or give one to a crystal that really has none."], "caution": "Some of these results are doubtful; see the notes after them.", "values": {"has_imaginary_modes": null, "highest_frequency_cm-1": 985, "optical_frequencies_at_gamma_cm-1": [54, 54, 63, 73, 87, 95, 108, 113, 115, 132, 146, 154, 163, 175, 190, 210, 220, 280, 284, 292, 306, 310, 342, 346, 425, 434, 446, 456, 478, 478, 479, 484, 508, 536, 542, 549, 553, 560, 563, 567, 590, 607, 612, 732, 732, 735, 740, 744, 747, 927, 945], "highest_longitudinal_frequency_at_gamma_cm-1": 985, "frequencies_at_zone_boundary_cm-1": {"q = (0, 0, 1) ≡ (0, 1, 0)": [18, 32, 36, 52, 62, 67, 71, 79, 83, 93, 96, 114, 161, 161, 166, 175, 178, 199, 238, 249, 279, 285, 286, 299, 319, 324, 345, 431, 433, 445, 474, 480, 483, 484, 508, 521, 532, 544, 544, 550, 555, 556, 573, 582, 593, 614, 683, 688, 742, 744, 788, 862, 925, 950], "q = (1/2, 0, 1/2)": [25, 41, 42, 43, 61, 64, 77, 81, 81, 104, 107, 134, 152, 157, 160, 160, 187, 199, 206, 208, 283, 289, 302, 310, 336, 342, 362, 366, 428, 434, 473, 478, 479, 484, 491, 533, 537, 538, 546, 553, 558, 566, 569, 576, 602, 634, 691, 728, 741, 744, 752, 800, 949, 966], "q = (0, 1/2, 1/2)": [26, 46, 52, 56, 57, 61, 73, 76, 93, 97, 113, 133, 138, 140, 161, 168, 184, 190, 214, 242, 281, 286, 286, 308, 310, 334, 344, 430, 431, 447, 473, 477, 482, 484, 490, 515, 542, 544, 549, 553, 554, 562, 572, 578, 578, 613, 735, 740, 741, 743, 747, 782, 960, 962], "q = (1/2, 1/2, 0)": [48, 48, 54, 54, 62, 62, 75, 75, 87, 87, 124, 124, 152, 152, 171, 171, 182, 182, 210, 210, 286, 286, 306, 306, 339, 339, 363, 363, 431, 431, 476, 476, 483, 483, 507, 507, 539, 539, 550, 550, 558, 558, 583, 583, 609, 609, 740, 740, 742, 742, 786, 786, 936, 936]}, "dispersion_cm-1": {"(ζ, 0, 0)": {"ζ = 0": [0, 0, 0, 54, 54, 63, 73, 87, 95, 108, 113, 118, 132, 154, 163, 166, 175, 190, 210, 220, 280, 284, 292, 306, 310, 346, 347, 425, 434, 446, 456, 478, 478, 479, 484, 508, 536, 541, 549, 553, 561, 563, 567, 590, 607, 641, 732, 735, 740, 744, 747, 838, 927, 945], "ζ = 1/2*": [21, 44, 48, 49, 59, 64, 68, 82, 92, 95, 99, 140, 147, 155, 157, 175, 195, 196, 197, 208, 283, 288, 303, 310, 336, 342, 363, 365, 427, 434, 474, 476, 481, 484, 486, 531, 538, 540, 546, 551, 555, 561, 579, 586, 609, 620, 709, 721, 742, 743, 792, 814, 935, 938], "ζ = 1": [18, 32, 36, 52, 62, 67, 71, 79, 83, 93, 96, 114, 161, 161, 166, 175, 178, 199, 238, 249, 279, 285, 286, 299, 319, 324, 345, 431, 433, 445, 474, 480, 483, 484, 508, 521, 532, 544, 544, 550, 555, 556, 573, 582, 593, 614, 683, 688, 742, 744, 788, 862, 925, 950]}, "(0, ζ, 0)": {"ζ = 0": [0, 0, 0, 54, 62, 63, 73, 87, 95, 108, 113, 115, 132, 146, 154, 163, 190, 210, 212, 249, 280, 284, 292, 310, 312, 342, 346, 425, 434, 446, 456, 478, 478, 479, 484, 508, 536, 542, 552, 553, 560, 563, 567, 590, 607, 612, 732, 735, 740, 744, 747, 857, 927, 946], "ζ = 1/2*": [28, 33, 50, 55, 58, 65, 67, 90, 92, 97, 113, 113, 126, 157, 169, 175, 177, 202, 223, 248, 281, 283, 289, 304, 316, 333, 345, 429, 433, 445, 470, 480, 480, 484, 491, 508, 534, 543, 548, 553, 556, 561, 578, 585, 586, 613, 710, 720, 742, 743, 764, 860, 926, 948], "ζ = 1": [18, 32, 36, 52, 62, 67, 71, 79, 83, 93, 96, 114, 161, 161, 166, 175, 178, 199, 238, 249, 279, 285, 286, 299, 319, 324, 345, 431, 433, 445, 474, 480, 483, 484, 508, 521, 532, 544, 544, 550, 555, 556, 573, 582, 593, 614, 683, 688, 742, 744, 788, 862, 925, 950]}, "(0, 0, ζ)": {"ζ = 0": [0, 0, 0, 54, 54, 63, 75, 87, 95, 108, 113, 115, 132, 146, 154, 163, 175, 194, 220, 238, 280, 284, 292, 306, 310, 342, 346, 425, 434, 449, 456, 478, 478, 479, 484, 508, 541, 549, 549, 556, 560, 563, 567, 590, 607, 612, 732, 732, 735, 740, 744, 759, 945, 985], "ζ = 1/2*": [35, 45, 46, 48, 61, 66, 71, 73, 75, 97, 104, 123, 136, 156, 159, 176, 185, 189, 224, 233, 281, 283, 289, 302, 315, 334, 344, 428, 434, 447, 474, 476, 481, 484, 486, 513, 540, 547, 548, 556, 558, 561, 567, 585, 587, 614, 709, 716, 741, 744, 761, 801, 950, 972], "ζ = 1": [18, 32, 36, 52, 62, 67, 71, 79, 83, 93, 96, 114, 161, 161, 166, 175, 178, 199, 238, 249, 279, 285, 286, 299, 319, 324, 345, 431, 433, 445, 474, 480, 483, 484, 508, 521, 532, 544, 544, 550, 555, 556, 573, 582, 593, 614, 683, 688, 742, 744, 788, 862, 925, 950]}}, "density_of_states": {"bin_width_cm-1": 50, "percent_of_modes": [5, 13, 6, 9, 4, 5, 8, 1, 5, 9, 8, 10, 3, 0, 7, 2, 1, 0, 2, 2]}, "mean_frequency_cm-1": 384, "mean_frequency_by_element_cm-1": {"Cu": 198, "P": 613, "F": 378}, "debye_temperature_of_the_mean_frequency_K": 737, "widest_gap_cm-1": 63, "branch_groups": [{"branches": 20, "range_cm-1": [0, 249], "kinetic_energy_percent": {"F": 69, "Cu": 25}}, {"branches": 10, "range_cm-1": [279, 449], "kinetic_energy_percent": {"F": 94}}, {"branches": 16, "range_cm-1": [456, 641], "kinetic_energy_percent": {"F": 91}}, {"branches": 6, "range_cm-1": [683, 862], "kinetic_energy_percent": {"F": 59, "P": 41}}, {"branches": 2, "range_cm-1": [925, 985], "kinetic_energy_percent": {"P": 59, "F": 41}}], "zero_point_energy_meV_per_atom": 71.5, "vibrational_free_energy_meV_per_atom": {"50 K": 71, "100 K": 68, "200 K": 56, "298 K": 38, "600 K": -55, "1000 K": -231}, "vibrational_entropy_J_per_K_mol_atoms": {"50 K": 3.1, "100 K": 7.4, "200 K": 15.1, "298 K": 21.6, "600 K": 36.1, "1000 K": 48.1}, "isochoric_heat_capacity_J_per_K_mol_atoms": {"50 K": 4.5, "100 K": 8.3, "200 K": 14.3, "298 K": 18.2, "600 K": 22.7, "1000 K": 24.1}, "isochoric_specific_heat_at_298_K_J_per_g_K": 0.72, "mean_on_site_force_constant_N_per_m": {"Cu": 223, "P": 851, "F": 219}, "rms_displacement_along_one_axis_at_298_K_Å": null, "rms_displacement_along_one_axis_at_0_K_Å": null, "rms_displacement_by_axis_at_298_K_Å": null}, "structure": {"cell": {"a": 6.822, "b": 10.379, "c": 6.583}, "sites": [["Cu", "4c", 0.25, 0.25, 0.25], ["P", "4a", 0, 0, 0], ["F", "4e", 0, 0.25, 0.3534], ["F", "8h", 0, -0.0212, 0.2372], ["F", "16j", 0.1704, 0.1106, 1.0235]], "relaxed_in": "r²SCAN", "starting_structure": "a calculated one from the Open Quantum Materials Database"}, "ground_state": {"method": "r²SCAN", "program": "dft", "energy_above_hull_meV_per_atom": 18, "magnetic_order": "antiferromagnetic"}, "notes_on_the_results": {"notes": ["The zone's boundary is listed only where a wave doubles the cell. The softest mode there has 83% of its kinetic energy on F and 17% on P. F moves furthest.", "A mode at Γ or on the zone's boundary is too soft, beside the calculation's noise, to be sure of its frequency or that it's real, so the displacements are unsettled and may be far off, and the sums at 50 to 200 K are less sure than the rest.", "The forces are those of its calculated antiferromagnetic order at 0 K.", "The remaining notes are on the crystal's structure and ground state.", "The crystal's relaxation moved far from the starting structure.", "Without a U, the gap in r²SCAN of a compound with moments on an open d shell can be several times too narrow."]}, "run_times": {"this_property": ["r²SCAN single point, 76 runs (spin-polarised): from 14 s (18 atoms, 128 k-points) to 81 s (36 atoms, 64 k-points) on 16 vCPUs, summing to 57 min.", "PBEsol+U single point, 4 runs (18 atoms, spin-polarised): from 12 s (48 k-points) to 35 s (3×3×3 k-mesh, light settings) on 4 vCPUs, summing to 96 s.", "PBEsol+U single point (18 atoms, 180 k-points, spin-polarised): 15 s on 16 vCPUs (AMD EPYC).", "PBEsol+U search for the lowest filling of the orbitals, 2 runs (18 atoms, 16 k-points, spin-polarised, light settings): 21 to 28 s each on 4 vCPUs.", "PBEsol+U relaxation, 2 runs (18 atoms, 48 k-points, spin-polarised): 10 s (2 steps) and 17 s (8 steps) on 16 vCPUs (AMD EPYC).", "PBEsol+U single point with band energies, 3 runs (18 atoms, 180 k-points, spin-polarised): from 17 s (bands at 60 k-points) to 28 s (bands at 87 k-points) on 16 vCPUs, summing to 66 s.", "PBEsol+U DFPT permittivity and Born charges with their ground state (18 atoms, 48 k-points, further k-points of its own for the field's response, spin-polarised): 43 s on 16 vCPUs (AMD EPYC).", "phonopy, phonon spectrum and thermal properties from given force constants (18 atoms): 26 s on 4 vCPUs (Intel Xeon).", "phonopy, phonon density of states from given force constants (18 atoms): 12 s on 4 vCPUs (Intel Xeon).", "phonopy, phonon dispersion from given force constants (18 atoms): 1 s on 4 vCPUs (Intel Xeon).", "Together these used 16 vCPU-hours."]}}